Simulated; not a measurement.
{"formula": "RhAl0.5In0.5", "space_group": "Pm-3m", "property": "random alloy", "of": {"alloy": "RhAl1-xInx", "x": 0.5}, "method": {"name": "r²SCAN on a special quasirandom cell of 60 atoms, at 0 K and without the entropy of mixing", "program": "The DFT code, and icet 4.0 for the arrangement", "known_error": "We have no test on such alloys, and in our tests on eight alloys of two metals, the mixing energy missed the measured or fitted one by 17 meV per atom on average, and by 48 in Cu–Au."}, "notes": ["Neither end member was found to have moments, and the cell was calculated without spin.", "The distances are means over each shared site's 8 nearest atoms.", "The formation energy is relative to fcc Rh, fcc Al and tetragonal In."], "values": {"mixing_energy_meV_per_atom": 61.7, "interaction_parameter_eV_per_shared_site": 0.494, "formation_energy_eV_per_atom": -0.779, "density_g_per_cm3": 9.68, "volume_Å3_per_atom": 14.91, "volume_above_vegards_law_percent": 1.2, "mean_nearest_neighbour_distances_Å": {"Rh–Al": 2.64, "Rh–In": 2.74}}, "structure": {"cell": {"a": 3.103}, "sites": [["Rh", "1a", 0, 0, 0], [{"Al": 0.5, "In": 0.5}, "1b", 0.5, 0.5, 0.5]], "relaxed_in": "r²SCAN", "starting_structure": "one between the relaxed RhAl and RhIn, both begun in the structure of RhAl, which is a calculated one from the Materials Project"}, "ground_state": {"method": "r²SCAN", "program": "dft", "energy_above_hull_meV_per_atom": 62}, "notes_on_the_results": {"notes": ["The mixing energy takes the end members on the cell's own k-points, and would be 61.2 meV per atom with them on their usual meshes. In our tests on small cells of metals, the k-points left errors of up to 4 meV per atom in the mixing energy.", "The structure is the supercell's average, in RhAl's symmetry, and the atoms lie up to 0.24 Å from its sites. A learned potential took the relaxation's first steps, and DFT finished it.", "Another structure of this formula, one from Alexandria in space group P4/mmm, lies 36 meV per atom below the crystal. That structure has a formation energy of −0.815 eV per atom and 14.9 Å³ per atom, and is listed with 4 atoms in its primitive cell. On its own mesh of k-points, that structure's gap is zero in r²SCAN."]}, "run_times": {"this_property": ["r²SCAN single point, 10 runs (2 atoms): from 2 s (2,048 k-points, light settings) to 29 s (3,600 k-points) on 4 vCPUs, summing to 86 s.", "r²SCAN single point (60 atoms, 120 k-points): 2.9 min on 16 vCPUs (AMD EPYC).", "r²SCAN relaxation, 5 runs (2 atoms): from 4 s (8,788 k-points, 4 steps) to 12 s (2,916 k-points, spin-polarised, 4 steps) on 4 vCPUs, summing to 38 s.", "r²SCAN relaxation (60 atoms, 48 k-points, 3 steps): 2.1 min on 16 vCPUs (AMD EPYC).", "r²SCAN single point with band energies, 2 runs (2 atoms): 3 s (13×13×13 k-mesh, bands at 288 k-points) and 5 s (1,372 k-points, bands at 231 k-points) on 4 vCPUs.", "The learned potential PET-MAD, first guess at the structure, which DFT may not use (2 atoms): 12 s on 4 vCPUs (AMD EPYC).", "The learned potential PET-MAD, relaxations of the shaken end members, with the choice of their supercell (60 atoms): 34 s on 4 vCPUs (AMD EPYC).", "icet and the learned potential PET-MAD, search for a special quasirandom structure, and its relaxation to start DFT from (60 atoms): 39 s on 4 vCPUs (AMD EPYC).", "r²SCAN relaxation, unconverged (60 atoms, 48 k-points, 6 steps): 4.6 min on 16 vCPUs (AMD EPYC).", "Together these used 2.8 vCPU-hours.", "Its runs, timed or not, include those on its pure end members."]}}